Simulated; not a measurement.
{"formula": "Li5Br4Cl", "space_group": "P3m1", "property": "spin–orbit splittings at the band edges", "method": {"name": "r²SCAN with spin–orbit coupling", "program": "dft", "known_error": "In our tests on 11 semiconductors with no atom heavier than tellurium, r²SCAN's split-off energies were typically 5% under the measured ones (in Carrier and Wei, arXiv:cond-mat/0403409), while its gaps are usually too narrow, and its spin splittings have had only one test against measurement (Sakano et al., arXiv:1205.3005)."}, "notes": ["The bands, and so the gap, were made self-consistent with spin–orbit coupling, with no atom moved.", "The remaining notes are on the crystal's structure and ground state.", "The gap of a halide in r²SCAN is typically 25 to 35% too narrow, by our tests."], "values": {"r²SCAN_gap_without_the_coupling_eV": 5.56, "r²SCAN_gap_with_the_coupling_eV": 5.4, "valence_top_at": "Γ", "conduction_bottom_at": "Γ", "valence_spin_splitting_meV": 0, "valence_spin_splitting_coefficient_α_eV_Å": "under 0.05", "conduction_spin_splitting_meV": 0, "conduction_spin_splitting_coefficient_α_eV_Å": "under 0.05"}, "structure": {"cell": {"a": 4.107, "c": 32.993}, "sites": [["Li", "1a", 0, 0, 0], ["Li", "1a", 0, 0, 0.1928], ["Li", "1a", 0, 0, 0.3854], ["Li", "1a", 0, 0, 0.5902], ["Li", "1a", 0, 0, 0.795], ["Li", "1b", "1/3", "2/3", 0.0901], ["Li", "1b", "1/3", "2/3", 0.2829], ["Li", "1b", "1/3", "2/3", 0.4878], ["Li", "1b", "1/3", "2/3", 0.6926], ["Li", "1b", "1/3", "2/3", 0.8974], ["Br", "1a", 0, 0, 0.1156], ["Br", "1a", 0, 0, 0.3084], ["Br", "1a", 0, 0, 0.5132], ["Br", "1a", 0, 0, 0.718], ["Br", "1a", 0, 0, 0.9228], ["Br", "1b", "1/3", "2/3", 0.4108], ["Br", "1b", "1/3", "2/3", 0.6156], ["Br", "1b", "1/3", "2/3", 0.8204], ["Cl", "1b", "1/3", "2/3", 0.0189], ["Cl", "1b", "1/3", "2/3", 0.2117]], "relaxed_in": "r²SCAN", "starting_structure": "a calculated one from the Alexandria database"}, "ground_state": {"method": "r²SCAN", "program": "dft", "energy_above_hull_meV_per_atom": 5, "magnetic_order": "none"}, "notes_on_the_results": {"notes": ["Without the coupling, neither edge is a threefold level that lies clear of the other bands, so no split-off energy is given.", "Spins at the valence edge: the band's two branches lie within 1 meV of each other. Near Γ they have no splitting that is linear in k, or one with a coefficient under 0.05 eV Å.", "Spins at the conduction edge: the band's two branches lie within 1 meV of each other. Near Γ they have no splitting that is linear in k, or one with a coefficient under 0.05 eV Å. The fit gives about 0.010, which is too small to be resolved here."]}, "run_times": {"this_property": ["r²SCAN+SOC single point with band energies (20 atoms, 36 k-points, with a search for the band edges over many further k-points): 50 s on 16 vCPUs (Intel Xeon)."]}}